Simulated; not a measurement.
{"formula": "CdPt3O6", "space_group": "Cmmm", "property": "lattice thermal conductivity", "of": {"temperature_K": 600}, "method": {"name": "the phonons' Boltzmann equation with three-phonon, four-phonon and isotope scattering, and wave-like tunnelling between branches, on forces from r²SCAN", "program": "The DFT code, phono3py 4.13 and FourPhonon 1.3, with our own scripts for the force constants", "known_error": "In our test of r²SCAN near 300 K on 44 crystals that are bonded in three dimensions, it lay typically 13% above single crystals' measured values and 50% above polycrystals', and one in ten was off by a factor of 2."}, "notes": ["The conductivity is a mean over directions, for the perfect lattice as it is at 0 K, whether or not that survives to this temperature.", "The force constants were fitted to the forces in 128 randomly displaced supercells, with Born charges found by perturbation theory with r²SCAN.", "The strongest bonds set the cubic forces' share, which says little of a loosely held atom.", "The carriers' medians are weighted by the heat that each mode carries, and that of the free path needn't be the product of the other two. These medians follow whichever modes still carry the heat, so more scattering can raise them.", "Branches are counted from the lowest at each wavevector.", "The phonons' mesh has 910 wavevectors, and a listed mode's share of the heat is that of all its equivalent wavevectors together. The modes nearest Γ also stand for the longer waves that the mesh misses, so their shares, and those of the lowest frequencies, depend on the mesh.", "Tunnelling between branches is in the conductivity, and is left out of the shares of the heat and of the medians.", "The grains' walls are taken to scatter every phonon. The values by axis within one grain include tunnelling.", "The crystal is taken as perfectly ordered, and any mixing of its elements on one kind of site, as in a solid solution, would usually lower the conductivity, and greatly if their masses differ widely.", "An element's sites are numbered in the order in which the structure lists them.", "Wavevectors q are in the reciprocal axes of the conventional cell. After ≡ comes the shortest equivalent one.", "The values leave out spin–orbit coupling.", "The remaining notes are on the crystal's structure and ground state.", "The gap of an oxide of Zn, Cd, In or tetravalent Sn in r²SCAN is often half the real one."], "values": {"conductivity_W_per_m_K": 18, "conductivity_by_axis_W_per_m_K": {"a": 17, "b": 15, "c": 22}, "isotopically_pure_conductivity_W_per_m_K": 18, "conductivity_in_100_nm_grains_W_per_m_K": 10, "conductivity_by_axis_within_one_100_nm_grain_W_per_m_K": {"a": 9.0, "b": 8.2, "c": 14}, "frequency_below_which_heat_is_carried_in_100_nm_grains_cm-1": {"50%": 106, "90%": 254}, "percent_of_heat_by_the_lowest_three_branches_in_100_nm_grains": 52, "lattice_thermal_diffusivity_mm2_per_s": 5.6, "isochoric_heat_capacity_MJ_per_m3_K": 3.24, "heat_carriers": {"median_free_path_nm": 71, "median_speed_km_per_s": 2.7, "median_lifetime_ps": 21, "percent_of_heat_capacity_that_carries_half_the_heat": 1.2}, "frequency_below_which_heat_is_carried_cm-1": {"50%": 64, "90%": 199}, "percent_of_heat_by_frequency_cm-1": {"0 to 50": 35, "50 to 100": 32, "100 to 150": 14, "150 to 200": 9, "200 to 250": 4, "250 to 300": 0, "300 to 350": 0, "350 to 400": 1, "over 400": 4}, "percent_of_heat_by_branch": {"1": 28, "2": 22, "3": 20, "4": 3, "5": 3, "6": 3, "7 to 30": 21}, "modes_that_carry_the_most_heat": [{"branch": 1, "at": "q = (1/7, 0, 0)", "equivalent_wavevectors": 2, "frequency_cm-1": 16, "speed_km_per_s": 2.4, "lifetime_ps": 850, "percent_of_heat": 3.5}, {"branch": 2, "at": "q = (0, 0, 1/13)", "equivalent_wavevectors": 2, "frequency_cm-1": 18, "speed_km_per_s": 2.3, "lifetime_ps": 610, "percent_of_heat": 3.1}, {"branch": 3, "at": "q = (0, 0, 1/13)", "equivalent_wavevectors": 2, "frequency_cm-1": 41, "speed_km_per_s": 4.9, "lifetime_ps": 120, "percent_of_heat": 2.7}, {"branch": 1, "at": "q = (1/7, 1/5, 1/13)", "equivalent_wavevectors": 8, "frequency_cm-1": 31, "speed_km_per_s": 2.7, "lifetime_ps": 110, "percent_of_heat": 2.0}, {"branch": 3, "at": "q = (0, 1/5, 0)", "equivalent_wavevectors": 2, "frequency_cm-1": 37, "speed_km_per_s": 5.5, "lifetime_ps": 85, "percent_of_heat": 1.9}, {"branch": 3, "at": "q = (1/7, 1/5, 1/13)", "equivalent_wavevectors": 8, "frequency_cm-1": 64, "speed_km_per_s": 5.2, "lifetime_ps": 28, "percent_of_heat": 1.9}, {"branch": 3, "at": "q = (1/7, 0, 1/13)", "equivalent_wavevectors": 4, "frequency_cm-1": 52, "speed_km_per_s": 4.9, "lifetime_ps": 53, "percent_of_heat": 1.9}, {"branch": 1, "at": "q = (1/7, 1/5, 0)", "equivalent_wavevectors": 4, "frequency_cm-1": 20, "speed_km_per_s": 2.3, "lifetime_ps": 250, "percent_of_heat": 1.8}], "heat_capacity_weighted_anharmonic_linewidth_percent_of_frequency": 1.1, "cubic_forces_at_classical_thermal_displacements_percent_of_harmonic": 17, "four_phonon_percent_of_heat_carrying_phonons_scattering": 11, "tunnelling_percent_of_conductivity": 1}, "structure": {"cell": {"a": 7.224, "b": 10.195, "c": 3.188}, "sites": [["Cd", "2a", 0, 0, 0], ["Pt", "2b", 0.5, 0, 0], ["Pt", "4f", 0.25, 0.25, 0.5], ["O", "4j", 0, 0.1624, 0.5], ["O", "8p", 0.2061, 0.3705, 0]], "relaxed_in": "r²SCAN", "starting_structure": "a calculated one from the Materials Project"}, "ground_state": {"method": "r²SCAN", "program": "dft", "energy_above_hull_meV_per_atom": 0, "magnetic_order": "none"}, "notes_on_the_results": {"notes": ["The conductivity would be 14% higher without four-phonon scattering, and 1% lower in the relaxation-time approximation.", "Our own correction for the longest sound waves, which phono3py's mesh samples poorly, gives 12% of the conductivity.", "By the fitted force constants, the lowest optical mode at Γ is 105 cm⁻¹, moving the atoms mostly along a, with 73% of its kinetic energy on Cd and 25% on Pt (23% on Pt2); and the lowest mode of the waves that double the cell, at the zone-boundary point q = (1, 0, 0) ≡ (0, 1, 0), is 58 cm⁻¹, moving the atoms mostly along c, with 85% of its kinetic energy on Pt (85% on Pt2) and 15% on O (12% on O2). A mode can be low because its atoms are heavy, so these shares needn't show which atom is held most loosely.", "A separate calculation of its harmonic spectrum, by frozen waves, found no imaginary mode at its own wavevectors."]}, "run_times": {"this_property": ["Drawing of randomly displaced supercells: 1 s on 4 vCPUs (Intel Xeon).", "r²SCAN single point, 116 runs: from 22 s (30 atoms, 48 k-points) to 12 min (50 atoms, 80 k-points) on 4 vCPUs, summing to 3.0 h.", "r²SCAN single point, 14 runs: from 13 s (40 atoms, 32 k-points) to 34 s (50 atoms, 48 k-points) on 16 vCPUs, summing to 5.4 min.", "r²SCAN single point, 2 runs (50 atoms): 4 s (36 k-points) and 4 s (48 k-points) on one H100 GPU.", "r²SCAN DFPT permittivity and Born charges with their ground state (10 atoms, 300 k-points, 684-point k-mesh for the density and further k-points of its own for the field's response): 96 s on 4 vCPUs (AMD EPYC 9R45).", "phono3py and FourPhonon, phonon Boltzmann transport with three-phonon scattering and randomly sampled four-phonon processes, after a fit of force constants to given forces (10 atoms, 910 three-phonon q-points): 3.2 min on 16 vCPUs (AMD EPYC).", "Together these used 14 vCPU-hours and 8 s of an H100."]}}